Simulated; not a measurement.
{"title": "Be in place of Ga, by its depth in H-covered GaN(0001)-2×2 with N adatoms", "sort": "surface segregation", "process": "epitaxy on GaN from the vapour, or its doping, pretreatment or contamination", "equation": "Be (deep) + Ga (shallow) → Be (shallow) + Ga (deep)", "surface": "H-covered GaN(0001)-2×2 with N adatoms: the face that ends in Ga, with one adatom over a hollow and one rest atom in each 2×2 unit. Each dangling bond bears H.", "series": [{"series": "surface segregation, as the dopant changes (its sublattice: cation sites; crystal: GaN; face: (0001)-2×2 with N adatoms; cover: H)", "what_changes": "the dopant", "here": "Be"}, {"series": "surface segregation, as the face changes (dopant: Be; its sublattice: cation sites; crystal: GaN; cover: H)", "what_changes": "the face", "here": "(0001)-2×2 with N adatoms"}], "method": {"slab": "The slab has 10 atomic layers, and was built at the bulk's r²SCAN+rVV10 lattice constants. Its lowest two layers are held, as is the underside's ending of H on three dangling bonds in four and BF₃ on the fourth. The top's reconstruction and cover were chosen, and weren't tested against others. The dopant was relaxed from the lattice's sites. No other form, such as an interstitial, was searched for. For this record DFT relaxed all but the 45 held atoms of the slab's 150 (BeGa₅₉B₃N₆₃H₁₅F₉), in a periodic cell of 11.01 by 11.01 Å at 120° (1.05 nm²) that is 27.5 Å high.", "dft": "Plane-wave PAW DFT in our DFT code, with a cutoff of 570 eV (around which the plane waves fade out), a 2×2 mesh of k-points shifted from Γ by 0.5 and 0.5 of a step, Gaussian smearing of 0.02 eV and a dipole correction. Structures were converged on r²SCAN+rVV10's own forces, to 0.03 eV/Å unless a doubt says otherwise, by our optimiser, in which a learned potential only chooses the next point. Each energy is then a single point with a search for lower electronic states, magnetic ones included. The values in HSE06-D3(BJ), rev-vdW-DF2, RPBE and ωB97M-V are such single points on r²SCAN+rVV10's structures, and not those methods' own minima or saddles. RPBE has no dispersion term, so can put a state that dispersion binds, as it does a large adsorbed molecule, far too high.", "search": "Each slab was relaxed by DFT from the built lattice, with no search for rebuilt forms, so a lower form may exist.", "warnings": "The optimiser's points go through the program's interface for dynamics, which can warn of a trajectory's energy whenever the search jumps to an unrelated structure. A real change of electronic state at a given structure shows against its single point, and is then listed as a doubt."}, "known_errors": ["This sort of step missed our check against measurements. Against 6 measured segregation enthalpies on Si(001) and Ge(001), r²SCAN+rVV10 was off by 0.29 eV on average (53% of their mean size), and too low in 4. On the same structures the error was 0.30 eV (53%) in HSE06-D3(BJ), 0.26 eV (47%) in rev-vdW-DF2, 0.28 eV (51%) in RPBE. Of 9 differences over 0.3 eV between those cases, r²SCAN+rVV10 had the right sign in 8, and was off by 0.39 eV (72%) on average. The references are all one laboratory's, from growth that may not have reached equilibrium, and no compound was checked.", "On our structures, mostly of non-metals, VASP's single points repeated 133 of r²SCAN+rVV10's barriers to 0.008 eV on average (1% of their mean size), and 159 reaction energies to 0.012 eV (1%). A finer k-mesh moved such values by under 0.01 eV on average (under 1%), and by 0.17 eV at most.", "Segregation energies can depend more on the k-mesh than that average, where the dopant gives a carrier. A dopant can also give its carrier to the surface's own states, and its energy then needn't have levelled off by the deep reference's layer.", "Energies are electronic ones, extrapolated to no smearing, with no zero-point, thermal or entropy terms and no spin–orbit coupling. They hold for this slab and coverage, and the slab's size wasn't varied for this case."], "doubts": ["This thin slab has an unscreened field from the crystal's polarisation, which a thick film lacks. It shifts a charged dopant's energy with depth, so these values aren't a thick film's.", "Some of these results are doubtful; see the notes after them."], "values": [{"quantity": "segregation energy to the top atomic layer (a covered site)", "definition": "The neutral slab's energy with the Be atom there, less that with it in the fifth atomic layer, so it's negative where the shallower site is favoured. There is one Be atom to 105 Å² of the face, so neither state is the dilute bulk's. Where a layer has several such sites, the lowest counts. In a covered site the Be atom starts bonded to that site's H. A state whose carrier was spread out was also relaxed from the structure and moments of one in which it's trapped.", "eV": {"r²SCAN+rVV10": -0.06, "HSE06-D3(BJ)": -0.62, "rev-vdW-DF2": 0.2, "RPBE": 0.23}, "agreement": "The slab's 3 methods with dispersion disagree on the sign, and span 0.82 eV. RPBE, without dispersion, has the opposite sign to r²SCAN+rVV10."}, {"quantity": "segregation energy to the top atomic layer (a site that bears an adatom)", "definition": "As for the value before, at this site.", "eV": {"r²SCAN+rVV10": -0.79, "HSE06-D3(BJ)": -1.36, "rev-vdW-DF2": -0.36, "RPBE": -0.41}, "agreement": "The slab's 3 methods with dispersion agree on the sign, and span 1.00 eV, or 127% of r²SCAN+rVV10's value. RPBE, without dispersion, has the same sign as r²SCAN+rVV10."}, {"quantity": "segregation energy to the third atomic layer", "definition": "As for the value before, at this site.", "eV": {"r²SCAN+rVV10": -0.63, "HSE06-D3(BJ)": -1.1, "rev-vdW-DF2": -0.39, "RPBE": -0.69}, "agreement": "The slab's 3 methods with dispersion agree on the sign, and span 0.71 eV, or 113% of r²SCAN+rVV10's value. RPBE, without dispersion, has the same sign as r²SCAN+rVV10."}], "notes": ["In HSE06-D3(BJ) the total moment of the state “Be in the fifth atomic layer” doesn't fit the number of electrons, since levels are partly filled over the k-points. A state with a gap may lie lower in that method."], "states": {"about": "All of these are r²SCAN+rVV10's, unless a key names another method. An atom's number is its place in the cell, and a bonded neighbour is any atom within about 1.3 times the sum of the covalent radii, which at a saddle can be a mere contact. Atoms' moments are Hirshfeld's. A slab's gap and edges are those of the whole thin slab at its k-points, surface states and underside included, so they aren't the material's own. Those points omit Γ, so they can overstate even the slab's gap, and serve only to compare states. The dipole is the whole cell's, and is positive where its positive end is on top.", "each": [{"state": "Be in the top atomic layer (a covered site)", "formula": "BeGa₅₉B₃N₆₃H₁₅F₉", "forms_relaxed_by_dft": 1, "bonded_neighbours_Å": {"Be3": "N13 1.69, N15 1.69, N17 1.70, H150 1.73"}, "bader_charges_e": {"Be3": 1.72}, "moments_muB": {"cell": 1.0, "H150": 0.56, "N17": 0.11}, "gap_eV": {"r²SCAN+rVV10": 1.48, "HSE06-D3(BJ)": 2.22}, "band_edges_from_the_vacuum_eV": {"r²SCAN+rVV10": {"highest_filled": -5.43, "lowest_empty": -3.95}, "HSE06-D3(BJ)": {"highest_filled": -5.85, "lowest_empty": -3.63}}, "dipole_e_Å": 1.59, "positions_Å": "Be3 0.92 1.59 18.51; N13 1.75 0.14 18.28; N15 -0.76 1.59 18.28; N17 1.76 3.05 18.28; H150 1.03 1.82 20.22"}, {"state": "Be in the top atomic layer (a site that bears an adatom)", "formula": "BeGa₅₉B₃N₆₃H₁₅F₉", "forms_relaxed_by_dft": 1, "bonded_neighbours_Å": {"Be6": "N20 1.72, N17 1.72, N16 1.76"}, "bader_charges_e": {"Be6": 1.73}, "moments_muB": {"cell": 1.0, "N143": 0.73, "N22": 0.16}, "gap_eV": {"r²SCAN+rVV10": 1.67, "HSE06-D3(BJ)": 2.57}, "band_edges_from_the_vacuum_eV": {"r²SCAN+rVV10": {"highest_filled": -5.65, "lowest_empty": -3.98}, "HSE06-D3(BJ)": {"highest_filled": -6.1, "lowest_empty": -3.53}}, "dipole_e_Å": 1.47, "positions_Å": "Be6 3.68 3.15 18.61; N16 4.56 1.63 18.57; N17 1.98 3.18 18.37; N20 4.51 4.64 18.37"}, {"state": "Be in the third atomic layer", "formula": "BeGa₅₉B₃N₆₃H₁₅F₉", "forms_relaxed_by_dft": 2, "bonded_neighbours_Å": {"Be28": "N42 1.70, N37 1.70, N40 1.70"}, "bader_charges_e": {"Be28": 1.73}, "moments_muB": {"cell": 1.0, "N16": 0.76}, "gap_eV": {"r²SCAN+rVV10": 0.56, "HSE06-D3(BJ)": 1.44}, "band_edges_from_the_vacuum_eV": {"r²SCAN+rVV10": {"highest_filled": -5.45, "lowest_empty": -4.89}, "HSE06-D3(BJ)": {"highest_filled": -5.9, "lowest_empty": -4.47}}, "dipole_e_Å": 1.62, "positions_Å": "Be28 4.59 1.59 15.89; N37 3.74 0.12 15.74; N40 6.28 1.59 15.74; N42 3.74 3.06 15.75"}, {"state": "Be in the fifth atomic layer", "formula": "BeGa₅₉B₃N₆₃H₁₅F₉", "forms_relaxed_by_dft": 3, "bonded_neighbours_Å": {"Be51": "N39 1.75, N63 1.82, N61 1.82, N65 1.85"}, "bader_charges_e": {"Be51": 1.73}, "gap_eV": {"r²SCAN+rVV10": 0.0, "HSE06-D3(BJ)": 0.0}, "dipole_e_Å": 1.59, "positions_Å": "N39 0.92 1.59 15.55; Be51 0.91 1.57 13.80; N61 1.78 0.09 13.19; N63 -0.81 1.59 13.20; N65 1.79 3.09 13.20"}]}, "notes_on_the_results": {"doubts": ["In the deep reference the dopant's carrier is spread out, while with the dopant in some shallower sites it's trapped on one other atom. Those values include that trapping, which a hybrid tends to favour.", "As DFT relaxed the state “Be in the top atomic layer (a site that bears an adatom)”, Be6–N143 parted.", "As DFT relaxed the state “Be in the third atomic layer”, N16–Be28 parted.", "The slab is bonded otherwise in the state “Be in the top atomic layer (a site that bears an adatom)” than in “Be in the fifth atomic layer” (Be6–N143 parted), so the energy between them includes that rebuilding.", "The slab is bonded otherwise in the state “Be in the third atomic layer” than in “Be in the fifth atomic layer” (N16–Be28 parted), so the energy between them includes that rebuilding."]}, "run_times": ["r²SCAN+rVV10 relaxation in our DFT code, with the learned potential PET-MAD choosing the steps, 7 runs (150 atoms): 655 to 2,435 s each on 16 vCPUs (AMD EPYC, Intel Xeon).", "r²SCAN+rVV10 single point in our DFT code, with a search for lower electronic states, 7 runs (150 atoms): 246 to 775 s each on 16 vCPUs (AMD EPYC, AMD EPYC 9R45, Intel Xeon).", "rev-vdW-DF2 single point in our DFT code, with a search for lower electronic states, 4 runs (150 atoms): 226 to 590 s each on 16 vCPUs (AMD EPYC, Intel Xeon, Intel Xeon Platinum 8488C).", "RPBE single point in our DFT code, with a search for lower electronic states, 4 runs (150 atoms): 204 to 415 s each on 16 vCPUs (AMD EPYC, Intel Xeon, Intel Xeon 6975P-C).", "HSE06-D3(BJ) single point in our DFT code, with a search for lower electronic states, 4 runs (150 atoms): 742 to 1,394 s each on 32 vCPUs (AMD EPYC 9755, Intel Xeon).", "ωB97M-V single point in our DFT code, with a search for lower electronic states, 2 runs (150 atoms): 2,573 to 3,291 s each on 32 vCPUs (Intel Xeon)."]}